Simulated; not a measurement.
{"formula": "NbWB2", "space_group": "Pmc2_1", "property": "relaxed structure and formation energy", "method": {"name": "r²SCAN", "program": "our DFT code", "known_error": "On alloys and other crystals with few anions or none in our tests, it missed measured formation enthalpies by 0.05 eV per atom and volumes by 1.5% on average. Its competing phases and elements may have used any of our builds. Put on one zero, their energies agreed within 0.13 meV per atom in nine of ten, but about one magnetic run in fifty ended in another state."}, "notes": ["A learned potential took the relaxation's first steps, and DFT finished it. No distortion of lower symmetry was looked for, except any that an order of spins or orbitals brings, so the crystal may be unstable against one.", "The values with spin–orbit coupling rest on a further run, with no atom moved. All the others leave it out. In our tests on six compounds, our DFT code and VASP differed by 0.01 eV per atom on average in the coupling's effect on the formation energy.", "The hull is built from a list of measured and predicted phases of these elements, in the same method. Most of those were relaxed by a learned potential and then loosely by DFT, which in a few left the potential's cell as it was.", "In our tests the cohesive energies of 22 transition metals missed by 0.4 eV per atom on average, and a compound carries its elements' errors in proportion.", "The states at the Fermi level are averaged over about 0.1 eV.", "A label such as B1 counts that element's sites, in the structure's order.", "The formation energy is relative to bcc Nb, bcc W and α-rhombohedral B."], "structure": {"cell": {"a": 3.132, "b": 4.606, "c": 6.014}, "sites": [["Nb", "2a", 0, 0.1282, 0], ["W", "2b", 0.5, 0.3708, 0.3506], ["B", "2a", 0, 0.3577, 0.6397], ["B", "2b", 0.5, 0.1554, 0.7065]], "relaxed_in": "r²SCAN", "before_relaxation": {"source": "a calculated one from the Alexandria database", "space_group": "Pmc2_1", "cell": {"a": 3.138, "b": 4.643, "c": 6.059}, "sites": [["Nb", "2a", 0, 0.1285, 0], ["W", "2b", 0.5, 0.3699, 0.3512], ["B", "2a", 0, 0.357, 0.6399], ["B", "2b", 0.5, 0.1577, 0.7059]]}}, "values": {"formation_energy_eV_per_atom": -0.624, "energy_above_hull_meV_per_atom": 10, "cohesive_energy_eV_per_atom": 7.32, "band_gap_eV": 0.0, "states_at_fermi_level_per_eV_per_atom": 0.38, "unenhanced_sommerfeld_coefficient_mJ_per_K2_per_mol_of_atoms": 0.89, "density_g_per_cm3": 11.42, "volume_Å3_per_atom": 10.84, "magnetic_order": "none", "formation_energy_with_spin_orbit_eV_per_atom": -0.614, "band_gap_with_spin_orbit_eV": 0.0, "states_at_fermi_level_with_spin_orbit_per_eV_per_atom": 0.37, "dimensions_of_bonding": 3, "is_polar": true, "nearest_neighbours_Å": {"B–B": 1.87, "W–B": 2.34, "Nb–B": 2.36}, "neighbours": {"Nb": "7 B at 2.36 to 2.51 Å, 6 W (2 at 2.85, 2 at 2.92 and 2 at 2.93 Å) and 4 Nb (2 at 3.13 and 2 at 3.23 Å)", "W": "7 B at 2.34 to 2.57 Å, 6 Nb (2 at 2.85, 2 at 2.92 and 2 at 2.93 Å) and 4 W (2 at 3.13 and 2 at 3.23 Å)", "B1": "2 B at 1.87 Å (114° apart), 4 W (2 at 2.34 and 2 at 2.37 Å) and 3 Nb (1 at 2.39, 1 at 2.41 and 1 at 2.51 Å)", "B2": "2 B at 1.87 Å (114° apart), 3 W (1 at 2.35, 1 at 2.36 and 1 at 2.57 Å) and 4 Nb (2 at 2.36 and 2 at 2.39 Å)"}, "lowest_mixture_of_other_formulas": [{"formula": "Nb3WB4", "space_group": "Pm", "share_of_atoms": 0.667, "formation_energy_eV_per_atom": -0.745, "structure_is_by_analogy": true}, {"formula": "WB", "space_group": "I4_1/amd", "share_of_atoms": 0.333, "formation_energy_eV_per_atom": -0.379, "structure_is_from": "the Materials Project"}], "energy_above_that_mixture_meV_per_atom": -1}, "notes_on_the_results": {"notes": ["The crystal lies 10 meV per atom above another structure of this formula, one from the Materials Project in space group Amm2. That structure has a formation energy of −0.634 eV per atom and 10.8 Å³ per atom, and is listed with 4 atoms in its primitive cell. On its own mesh of k-points, that structure's gap is zero in r²SCAN.", "No lower state came from starting with parallel or opposed spins."]}, "run_times": {"relaxation_and_ground_state": ["The learned potential PET-MAD, first guess at the structure, which DFT may not use (8 atoms): 17 s on 4 vCPUs (AMD EPYC).", "Our DFT code, r²SCAN single point, 8 runs (8 atoms): from 7 s (384 k-points, light settings) to 19 s (400 k-points, spin-polarised, light settings) on 4 vCPUs (AMD EPYC), summing to 1.8 min.", "Our DFT code, r²SCAN single point, 4 runs (16 atoms, spin-polarised, light settings): from 9 s (200 k-points) to 12 s (192 k-points) on 16 vCPUs (AMD EPYC), summing to 41 s.", "Our DFT code, r²SCAN relaxation, 2 runs (8 atoms): 9 s (420 k-points, 5 steps) and 12 s (1,008 k-points, 4 steps) on 16 vCPUs (AMD EPYC).", "Our DFT code, r²SCAN single point with band energies (8 atoms, 540 k-points, bands at 420 k-points): 10 s on 16 vCPUs (AMD EPYC).", "Our DFT code, r²SCAN single point with density of states (8 atoms, 315 k-points, 2,520-point k-mesh for the density of states): 10 s on 16 vCPUs (AMD EPYC).", "Our DFT code, r²SCAN+SOC single point with density of states (8 atoms, 315 k-points, 2,520-point k-mesh for the density of states): 25 s on 16 vCPUs (AMD EPYC).", "Together these used 37 vCPU-minutes."]}}